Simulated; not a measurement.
{"formula": "CaLaSn2", "space_group": "Amm2", "property": "electron–phonon coupling and superconductivity", "method": {"name": "Harmonic phonons and their coupling to the electrons by linear response in r²SCAN, without spin–orbit coupling, and then the isotropic Eliashberg equations, with an assumed μ* of 0.13, the conventional value (arXiv:cond-mat/9604124), which we take at the phonons' root mean square energy", "program": "dft", "known_error": "In our tests on 39 superconductors it gave 0.3 to 5.5 times the measured transition temperature, and typically 1.3 times, on 20 its λ was typically 1.5 times the value inferred from experiment, and a few metals that hardly superconduct, or don't, got transitions of up to 12 K."}, "notes": ["The mesh of phonons stands for a supercell 12 Å wide. The electrons' smearing of 0.4 eV, with which the phonons were calculated, can hide a weak charge-density wave. For the sums over the Fermi surface, the phonons and their coupling were interpolated onto a much denser mesh.", "Our own script gets the gap at 0 K, which is Δ and not 2Δ, from the isotropic transition by Mitrović's fit, the coherence length from that gap, and the penetration depth from λ and the plasma energy, as means over directions for a crystal without defects."], "caution": "Some of these results are doubtful; see the notes after them.", "values": {"electron_phonon_coupling_lambda": 0.46, "lambda_by_the_element_that_moves": {"Ca": 0.08, "La": 0.12, "Sn": 0.26}, "three_lowest_branches_share_of_lambda_percent": 30, "most_strongly_coupled_share_of_the_zone_that_gives_half_of_lambda_percent": 38, "superconducting_temperature_K": 0.57, "superconducting_temperature_at_other_mu_star_K": {"0.10": 1.1, "0.16": 0.25}, "superconducting_temperature_anisotropic_K": 0.68, "superconducting_temperature_by_mcmillans_formula_K": 0.65, "superconducting_temperature_by_allen_and_dynes_formula_K": 0.66, "superconducting_gap_meV": 0.087, "london_penetration_depth_nm": 97, "coherence_length_nm": 530, "sommerfeld_coefficient_with_phonon_enhancement_mJ_per_K2_per_mol_of_formula_units": 9.6, "states_of_both_spins_at_fermi_level_per_eV_per_atom": 0.7, "plasma_energy_eV": 2.5, "root_mean_square_fermi_speed_1e6_m_per_s": 0.32, "coupling_weighted_logarithmic_mean_phonon_energy_meV": 12, "coupling_weighted_root_mean_square_phonon_energy_meV": 13, "lambda_times_mean_square_phonon_energy_meV2": 82, "phonon_energy_below_which_half_of_lambda_lies_meV": 12, "highest_phonon_energy_meV": 22}, "structure": {"cell": {"a": 4.389, "b": 4.831, "c": 11.79}, "sites": [["Ca", "2a", 0, 0, 0], ["La", "2b", 0.5, 0, 0.2705], ["Sn", "2a", 0, 0, 0.7196], ["Sn", "2b", 0.5, 0, 0.5488]], "relaxed_in": "r²SCAN", "starting_structure": "a calculated one from the Alexandria database"}, "ground_state": {"method": "r²SCAN", "program": "dft", "energy_above_hull_meV_per_atom": 32, "magnetic_order": "none"}, "notes_on_the_results": {"notes": ["The density of states is averaged over much less than 0.1 eV, and a mean over that range differs from it.", "The anisotropic transition temperature is from equations that let the gap vary over the Fermi surface, and follow the density of states away from the Fermi level. At a quarter of that temperature, the middle 90% of the states at the Fermi level have gaps of 0.068 to 0.127 meV, a spread of 58% of their mean. With a transition under 1 K, that spread is unsure, and isn't among the values.", "With an eighth of the points on the mesh for the Fermi surface, λ comes out within 1%, and the transition within 0.1 K. The full mesh's density of states is within 3% of the converged one. The phonons' own mesh wasn't refined. The phonons were calculated directly at none of the wavevectors that would double the primitive cell, so an instability there could be missed."]}, "run_times": {"this_property": ["r²SCAN single point (4 atoms, 80 k-points): 9 s on 4 vCPUs (Intel Xeon).", "r²SCAN relaxation, 2 runs (4 atoms, 2 steps): 11 s (336 k-points) and 43 s (1,760 k-points) on 4 vCPUs (Intel Xeon 6975P-C).", "r²SCAN DFPT electron–phonon coupling with its ground state, Boltzmann resistivity and Eliashberg equations (4 atoms, 405 k-points, 15-point q-mesh, 7,680-point fine k- and q-mesh): 23 min on 60 vCPUs (Intel Xeon).", "Together these used 23 vCPU-hours."]}}